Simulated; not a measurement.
{"subject": "Segregation of P to the coincidence interface of Cu(111) with Ta-terminated trigonal Ta2N(0001)", "series": ["Guests at the coincidence interface of Cu(111) with Ta-terminated trigonal Ta2N(0001), in which the guest changes", "P at the interfaces of Cu (fcc), in which the other material or the faces that meet changes"], "method": "Plane-wave PAW r²SCAN, at a cutoff of 510 eV, with no spin–orbit coupling, zero-point energy or entropy. The periodic cell has 145 sites and one guest for every 0.72 nm² of the interface, 9.1 Å from its images. Its size is fixed, and its second interface, whose atoms are held, is 14.7 Å away across the Cu. The learned potential PET-MAD proposed forms at the interface from 68 starts. r²SCAN relaxed 7 of those forms, mostly the likeliest to be lowest. The perfect crystal, in a cell of 108 sites, was searched likewise. The starts had the guest both on sites and in holes, and an atom that it replaces goes to the perfect crystal. A guest beside a vacancy wasn't tried, and a large one may lie lower there. Nor was it tried on the sites of the Ta2N or inside that, where it may lie lower. Relaxations ran to 0.015 eV/Å, looser than the program's default, on 6 k-points with a Gaussian smearing of 0.25 eV. Each energy is a single point on 34 k-points, at a smearing of 0.15 eV, with a search for lower electronic states, extrapolated to no smearing. In those the program solves a few k-points and interpolates to the rest, which isn't its default, and the search's trials take a coarser mesh. The other cells' meshes are about as dense. The other methods are such single points on r²SCAN's lowest structures, scaled to their own volume of Cu: PBEsol (480 eV, lengths × 0.9964) and RPBE (480 eV, lengths × 1.0269). Neighbours are an element's atoms up to 1.25 times as far as its nearest. A segregation energy is a form's energy less that of the guest's lowest form in the perfect crystal, so a negative one means that the interface binds it. Whether the guest would dissolve or precipitate isn't tested.", "known_errors": "In our tests on 6 cases at interfaces, twice the area moved the lowest segregation energy by 0.04 eV on average (8% of the mean size, and at most 0.11 eV), and the change in the work of separation by 0.07 eV on average (8% of the mean size, and at most 0.18 eV). Harder searches on other potentials found a form over 0.05 eV lower, in the bulk or at the interface, in none of 20 random cases, and on the faces in 4 of 20. None of those tests had a compound wire or SiO2. ", "lab_check": "Too few measurements could be compared to pass or fail our segregation energies at interfaces. Against the only one, a loosely measured enthalpy at Al's interface with Al₂O₃, r²SCAN bound the guest too weakly, by 57% of the measured size.", "clean_interface": {"method": "r²SCAN", "surface_cells_of_wire_and_partner": [13, 9], "angle_between_their_shortest_lattice_vectors_deg": 13.9, "wire_strain_percent": 0, "partner_principal_strains_percent": [-1.2, -1.2], "wire_thickness_A": 14.7, "partner_thickness_A": 9.8, "wire_atoms_in_a_full_layer": 13, "wire_atoms_added_at_the_interface": 0, "wires_outer_layers": [{"atoms": 13, "spacing_from_the_partners_first_layer_A": 2.23}], "pairs_across_the_interface": {"Cu-N": {"shortest_A": 3.5}, "Cu-Ta": {"shortest_A": 2.48, "within_3.62_A": {"pairs_per_nm2": 51.4, "mean_A": 2.85}}}, "work_of_separation_J_m2": 3.96, "work_of_parting_one_layer_within_the_wire_J_m2": 2.92, "found_by": "learned potentials' searches over translations and the number of the wire's atoms, with the lowest forms relaxed in r²SCAN. The orientation and termination were chosen, and the interface was kept sharp."}, "in_the_perfect_crystal": [{"form": "in place of Cu", "r²SCAN": {"site_without_the_guest": {"neighbours": "12 Cu at a mean 2.53 Å", "Voronoi_volume_A3": 11.4}, "guest_to_neighbours_A": {"Cu": [2.53, 2.53, 2.53, 2.53, 2.53, 2.53, 2.53, 2.53, 2.53, 2.53, 2.53, 2.53]}, "guest_Voronoi_volume_A3": 11.4, "largest_move_of_the_host_A": 0.03, "guest_Bader_charge_e": -0.57}}], "at_the_interface": [{"form": "in place of Cu, 1.5 Å from the plane (the tightest site)", "such_places_per_nm2": 1.39, "r²SCAN": {"site_without_the_guest": {"neighbours": "9 Cu at a mean 2.44 Å and 1 Ta at a mean 2.48 Å", "Voronoi_volume_A3": 11.2}, "guest_to_neighbours_A": {"Cu": [2.28, 2.28, 2.28, 2.45, 2.46, 2.46, 2.51, 2.51, 2.51], "Ta": [2.45]}, "guest_Voronoi_volume_A3": 10.7, "largest_move_of_the_host_A": 0.14, "guest_Bader_charge_e": -0.68, "segregation_energy_eV": -0.91}}, {"form": "in place of Cu, 1.1 Å from the plane", "such_places_per_nm2": 4.17, "r²SCAN": {"site_without_the_guest": {"neighbours": "9 Cu at a mean 2.57 Å and 2 Ta at a mean 2.71 Å", "Voronoi_volume_A3": 12.6}, "guest_off_that_site_A": 0.34, "guest_to_neighbours_A": {"Cu": [2.31, 2.35, 2.37, 2.42, 2.47, 2.69], "Ta": [2.47, 2.62, 2.94]}, "guest_Voronoi_volume_A3": 12.3, "largest_move_of_the_host_A": 0.2, "guest_Bader_charge_e": -0.87, "segregation_energy_eV": -0.75}}, {"form": "in place of Cu, 1.1 Å from the plane (the roomiest site)", "such_places_per_nm2": 4.17, "r²SCAN": {"site_without_the_guest": {"neighbours": "9 Cu at a mean 2.56 Å and 2 Ta at a mean 2.74 Å", "Voronoi_volume_A3": 12.6}, "guest_to_neighbours_A": {"Cu": [2.3, 2.37, 2.45, 2.46, 2.56, 2.58, 2.66], "Ta": [2.49, 2.67, 3.11]}, "guest_Voronoi_volume_A3": 12.5, "largest_move_of_the_host_A": 0.12, "guest_Bader_charge_e": -0.84, "segregation_energy_eV": -0.54}}, {"form": "in place of Cu, 1.0 Å from the plane", "such_places_per_nm2": 4.17, "r²SCAN": {"site_without_the_guest": {"neighbours": "8 Cu at a mean 2.52 Å and 3 Ta at a mean 2.79 Å", "Voronoi_volume_A3": 12.6}, "guest_to_neighbours_A": {"Cu": [2.33, 2.47, 2.48, 2.49, 2.51, 2.57, 2.63, 2.87], "Ta": [2.56, 2.69, 2.86]}, "guest_Voronoi_volume_A3": 12.5, "largest_move_of_the_host_A": 0.14, "guest_Bader_charge_e": -0.87, "segregation_energy_eV": -0.53}}, {"form": "in place of Cu, 1.1 Å from the plane", "such_places_per_nm2": 4.17, "r²SCAN": {"site_without_the_guest": {"neighbours": "8 Cu at a mean 2.52 Å and 3 Ta at a mean 2.82 Å", "Voronoi_volume_A3": 12.5}, "guest_to_neighbours_A": {"Cu": [2.31, 2.4, 2.46, 2.49, 2.52, 2.57, 2.75], "Ta": [2.53, 2.72, 2.82]}, "guest_Voronoi_volume_A3": 12.4, "largest_move_of_the_host_A": 0.15, "guest_Bader_charge_e": -0.9, "segregation_energy_eV": -0.47}}, {"form": "in place of Cu, 3.3 Å from the plane", "such_places_per_nm2": 4.17, "r²SCAN": {"site_without_the_guest": {"neighbours": "12 Cu at a mean 2.52 Å", "Voronoi_volume_A3": 11.3}, "guest_to_neighbours_A": {"Cu": [2.31, 2.37, 2.4, 2.4, 2.4, 2.52, 2.52, 2.58, 2.58, 2.63, 2.66]}, "guest_Voronoi_volume_A3": 11.1, "largest_move_of_the_host_A": 0.16, "guest_Bader_charge_e": -0.56, "segregation_energy_eV": -0.2}}], "lowest_form": {"segregation_energy_eV": {"r²SCAN": -0.91, "PBEsol": -0.87, "RPBE": -0.87}, "agreement": "The methods agree on the sign. In r²SCAN, PBEsol and RPBE the interface binds the guest. They span 0.04 eV, or 4% of the largest."}, "cohesion": {"method": "The cell is parted between its two materials by 13 Å of vacuum, with a dipole correction, and relaxed. The change in the work of separation is the guest's energy on the faces less that in its lowest form at the interface (Rice and Wang's measure), so a positive one strengthens it and a negative one embrittles it. This is ideal brittle parting, with no plasticity, and it matters only as far as the guest gathers there. r²SCAN relaxed 4 of the potential's forms on the faces. The two materials stay joined at the cell's second interface.", "lab_check": "This sort missed its lab check, of the sign of a guest's effect on adhesion. With the guest in the lowest form that counted on either face, r²SCAN (in some cases r²SCAN+rVV10) had the right sign in 12 of 13 cases where it lowers a measured adhesion, and in 6 of 11 where it raises one (3 of 11 before we found values on oxides' faces unsound, and stopped counting them). With the guest kept on the wire's face those were 9 of 13 and 9 of 11. Most of the measurements are loose, and a bare face can be far more reactive than a real one.", "doubts": ["Some of these results are doubtful; see the notes after them."], "with_the_guest_on_the_face_of_the_wire": {"form": "in place of Cu, in the outermost plane of the face of Cu", "r²SCAN": {"site_without_the_guest": {"neighbours": "9 Cu at a mean 2.52 Å"}, "guest_to_neighbours_A": {"Cu": [2.5, 2.5, 2.51, 2.51, 2.51, 2.51, 2.52, 2.52, 2.52]}, "largest_move_of_the_host_A": 0.04, "guest_Bader_charge_e": -0.62, "change_in_work_function_eV": -0.09, "segregation_energy_eV": -1.0}, "change_in_work_of_separation_eV_per_guest": {"r²SCAN": -0.08, "PBEsol": 0.0, "RPBE": 0.1}, "at_this_coverage": {"r²SCAN": {"J_m2": -0.02, "percent_of_the_clean_work": -0.4}}, "agreement": "The methods disagree on the sign. In r²SCAN it lowers the work of this parting, which isn't the easiest. In RPBE it raises the work of this parting, which isn't the easiest. In PBEsol the value is within 0.05 eV of zero. They span 0.18 eV, or 180% of the largest."}, "with_the_guest_on_the_face_of_the_other_material": {"form": "added, 1.8 Å beyond the outermost plane of the face of Ta2N", "r²SCAN": {"guest_to_neighbours_A": {"Ta": [2.49, 2.49, 2.49], "N": [3.1]}, "largest_move_of_the_host_A": 0.06, "guest_Bader_charge_e": -1.05, "change_in_work_function_eV": 0.28, "segregation_energy_eV": -2.37}, "change_in_work_of_separation_eV_per_guest": {"r²SCAN": -1.46, "PBEsol": -1.28}, "at_this_coverage": {"r²SCAN": {"J_m2": -0.33, "percent_of_the_clean_work": -8.2}}}, "notes_on_the_results": {"doubts": ["The clean Cu parts more easily within itself, so this isn't where the joint would break, and its own atoms may also gain by staying on the other face."]}}, "structure": {"about": "The lowest form at the interface, relaxed in r²SCAN, in Å, from the guest outwards. The interface is normal to z.", "cell": [[8.849, 2.19, 0.0], [-6.321, 6.569, 0.0], [0.0, 0.0, 24.458]], "atoms": "P 0.00 0.00 0.00; Cu 1.30 0.71 -1.73; Cu -1.27 0.77 -1.73; Cu -0.04 -1.49 -1.73; Ta 0.00 0.00 2.45; Cu -1.56 -1.84 0.48; Cu 2.37 -0.43 0.49; Cu -0.82 2.27 0.49; Cu 1.60 1.87 0.48; Cu -2.42 0.45 0.48; Cu 0.82 -2.32 0.48; Cu 0.09 2.98 -1.64; Cu 2.54 -1.58 -1.64; Cu -2.64 -1.42 -1.64; Cu 0.01 1.47 -3.74; Cu 1.28 -0.75 -3.74; Cu -1.28 -0.74 -3.74; Ta 0.81 2.96 2.69; Ta 2.15 -2.18 2.69; Ta -2.97 -0.77 2.70; Ta -0.85 -2.96 2.70; Ta -2.14 2.22 2.70; Ta 2.99 0.75 2.70; Cu -2.48 2.87 -1.57; Cu 3.73 0.70 -1.57; Cu -1.26 -3.59 -1.57; Cu 2.56 2.91 -1.63; Cu -3.81 0.75 -1.64; Cu 1.24 -3.68 -1.63; N -0.42 1.67 3.94; N -1.23 -1.20 3.94; N 1.66 -0.47 3.94; Cu 3.89 -2.34 0.54; Cu -3.90 2.36 0.51; Cu 2.53 1.46 -3.72; Cu -2.54 1.46 -3.72; Cu 0.00 -2.93 -3.72; Cu -4.86 0.01 0.51; Cu 4.88 -0.01 0.54; N 0.85 -3.39 3.98; N -3.36 0.96 3.98; N 2.51 2.43 3.98; Cu -1.26 3.65 -3.68; Cu 3.79 -0.74 -3.68; Cu -2.53 -2.93 -3.68; Cu 1.28 3.66 -3.70; Cu -3.82 -0.74 -3.70; Cu 2.54 -2.95 -3.70; Cu 5.06 -1.46 -1.57; Ta 0.42 -1.69 5.24; Ta -1.68 0.49 5.24; Ta 1.26 1.21 5.24; Cu 0.00 0.00 -5.78; Ta -5.06 1.46 2.72; Ta 5.06 -1.46 2.74; N 4.64 0.24 4.03; N 3.80 -2.67 4.03; Cu 1.26 2.19 -5.78; Cu -2.53 -0.01 -5.78; Cu 1.27 -2.19 -5.78; Cu -1.27 2.19 -5.78; Cu 2.54 0.00 -5.78; Cu -1.27 -2.20 -5.78; Ta -2.52 -2.43 5.27; Ta -0.84 3.40 5.27; Ta 3.37 -0.97 5.27; Cu -5.06 1.45 -3.71; Cu -6.41 2.01 0.51; Cu 6.41 -2.03 0.54; Ta -3.79 2.68 5.27; Ta -4.64 -0.24 5.27; Cu -3.79 2.19 -5.77; Cu 3.80 -2.19 -5.77; Ta 0.01 -0.01 7.62; Cu -5.05 -0.01 -5.77; Cu 5.06 -0.01 -5.78; Cu -1.24 0.73 -7.83; Cu 0.00 -1.45 -7.83; Cu 1.26 0.72 -7.83; N 6.74 -1.94 4.03; Ta -2.11 2.18 7.62; Ta -2.94 -0.73 7.62; Ta 0.85 2.91 7.62; Ta -0.83 -2.93 7.62; Ta 2.95 0.73 7.62; Ta 2.11 -2.20 7.62; Cu -2.53 -1.46 -7.86; Cu 0.01 2.92 -7.86; Cu 2.53 -1.46 -7.86; Cu -3.78 0.72 -7.81; Cu 2.52 2.91 -7.81; Cu 1.27 -3.64 -7.81; Cu -2.51 2.92 -7.84; Cu -1.27 -3.64 -7.85; Cu 3.79 0.71 -7.85; Ta -6.74 1.95 5.27; Cu 6.31 -2.20 -5.77; Cu -6.32 2.18 -5.77; N -0.41 1.70 8.89; N -1.26 -1.22 8.89; N 1.69 -0.50 8.89; Ta 5.06 -1.47 7.61; Ta -5.05 1.45 7.64; Cu 5.06 -1.46 -7.89; N -3.38 0.99 8.92; N 2.56 2.43 8.92; N 0.84 -3.43 8.92; N 4.64 0.24 8.88; N 3.80 -2.69 8.88; Cu -1.26 -0.72 -9.95; Cu 0.02 1.45 -9.94; Cu 1.26 -0.74 -9.95; Cu -2.48 1.41 -9.85; Cu 2.47 1.44 -9.86; Cu 0.02 -2.86 -9.86; Ta -1.67 0.49 10.18; Ta 1.27 1.20 10.18; Ta 0.42 -1.70 10.18; Cu -3.85 -0.74 -9.90; Cu 1.29 3.71 -9.90; Cu 2.57 -2.97 -9.90; Cu -1.20 3.64 -9.98; Cu -2.54 -2.87 -9.98; Cu 3.76 -0.77 -9.98; Ta -0.84 3.41 10.19; Ta -2.53 -2.45 10.19; Ta 3.39 -0.98 10.19; Cu -5.05 1.46 -9.78; Ta -4.58 -0.28 10.24; Ta -3.78 2.73 10.24; N 6.75 -1.95 8.88; Cu 0.01 0.00 -12.09; Cu -1.29 2.04 -12.05; Cu -1.11 -2.15 -12.05; Cu 2.42 0.10 -12.05; Cu -2.65 -0.21 -12.01; Cu 1.16 2.40 -12.01; Cu 1.51 -2.21 -12.01; Ta -6.79 1.92 10.24; Cu -3.73 1.95 -11.84; Cu 3.91 -2.36 -12.09; Cu -5.28 0.07 -11.84; Cu 4.86 -0.02 -12.09; Cu -6.14 2.35 -11.84; Cu 6.41 -2.01 -12.09"}, "run_times": ["relaxations with the learned potential PET-MAD, which propose the guest's sites, 3 runs (108 to 145 atoms): 177 to 311 s each on 16 vCPUs (AMD EPYC).", "r²SCAN relaxation, 4 runs (108 to 109 atoms): 95 to 232 s each on 8 vCPUs (AMD EPYC, Intel Xeon).", "r²SCAN single point, with a search for lower electronic states, in the DFT code, 2 runs (108 to 145 atoms): 36 to 105 s each on one H200.", "r²SCAN single point, with a search for lower electronic states, in the DFT code, 2 runs (108 to 145 atoms): 1,045 to 1,679 s each on 16 vCPUs (AMD EPYC, AMD EPYC 9755).", "PBEsol stresses of the perfect crystal, for its lattice, in the DFT code (1 atoms): 4 s on 16 vCPUs (AMD EPYC).", "PBEsol single point, with a search for lower electronic states, in the DFT code, 2 runs (108 to 145 atoms): 512 to 1,084 s each on 16 vCPUs (AMD EPYC, Intel Xeon).", "PBEsol single point, with a search for lower electronic states, in the DFT code, 2 runs (108 to 145 atoms): 22 to 41 s each on one H200.", "RPBE stresses of the perfect crystal, for its lattice, in the DFT code (1 atoms): 5 s on 16 vCPUs (AMD EPYC).", "RPBE single point, with a search for lower electronic states, in the DFT code, 2 runs (108 to 145 atoms): 506 to 978 s each on 16 vCPUs (AMD EPYC, Intel Xeon).", "RPBE single point, with a search for lower electronic states, in the DFT code, 5 runs (108 to 146 atoms): 30 to 49 s each on one H100.", "r²SCAN relaxation, in which at least one calculation stopped for want of memory: 472 s on 8 vCPUs (AMD EPYC).", "r²SCAN relaxation, 2 runs (145 atoms): 14 to 30 s each on one H200.", "r²SCAN relaxation, 10 runs (145 to 146 atoms): 374 to 1,434 s each on 16 vCPUs (AMD EPYC, AMD EPYC 9755, Intel Xeon).", "r²SCAN single point, with a search for lower electronic states, in the DFT code, 10 runs (145 to 146 atoms): 59 to 100 s each on one H100.", "PBEsol single point, with a search for lower electronic states, in the DFT code, 4 runs (145 to 146 atoms): 32 to 44 s each on one H100.", "r²SCAN relaxation, 4 runs (145 to 146 atoms): 17 to 25 s each on one H100.", "RPBE single point, with a search for lower electronic states, in the DFT code (145 atoms): 56 s on one H200."]}